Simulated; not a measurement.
{"formula": "C20H13ClS", "space_group": "P-1", "property": "electric field gradients and quadrupole couplings", "method": {"name": "r²SCAN+rVV10", "program": "dft", "known_error": "In our tests on 74 crystals, 83 quadrupole couplings of various elements lay typically 10% from the measured ones, and within 25% four times in five, though small ones can be far off."}, "notes": ["The gradients are for atoms at rest. Vzz is the tensor's principal value of largest size. A coupling is the size of eQVzz/h, for the isotope's tabulated quadrupole moment Q (Stone, IAEA, INDC(NDS)-0833, 2021). A site's number counts its element's sites in the structure's order.", "Our tests had no ²H. Where water or a CH₃, NH₃ or NH₄ group turns, a measured coupling is an average, and can be far smaller."], "caution": "Some of these results are doubtful; see the notes after them.", "values": {"sites": {"C1": {"Vzz_1e21_V_per_m2": 2.55, "asymmetry": 0.19}, "C2": {"Vzz_1e21_V_per_m2": 2.74, "asymmetry": 0.36}, "C3": {"Vzz_1e21_V_per_m2": -2.54, "asymmetry": 0.42}, "C4": {"Vzz_1e21_V_per_m2": 2.4, "asymmetry": 0.16}, "C5": {"Vzz_1e21_V_per_m2": 3.1, "asymmetry": 0.21}, "C6": {"Vzz_1e21_V_per_m2": 3.02, "asymmetry": 0.19}, "C7": {"Vzz_1e21_V_per_m2": 2.77, "asymmetry": 0.17}, "C8": {"Vzz_1e21_V_per_m2": -2.09, "asymmetry": 0.47}, "C9": {"Vzz_1e21_V_per_m2": 3.11, "asymmetry": 0.16}, "C10": {"Vzz_1e21_V_per_m2": -3.37, "asymmetry": 0.86}, "C11": {"Vzz_1e21_V_per_m2": 2.81, "asymmetry": 0.4}, "C12": {"Vzz_1e21_V_per_m2": 2.43, "asymmetry": 0.19}, "C13": {"Vzz_1e21_V_per_m2": 2.86, "asymmetry": 0.35}, "C14": {"Vzz_1e21_V_per_m2": 2.74, "asymmetry": 0.24}, "C15": {"Vzz_1e21_V_per_m2": 2.76, "asymmetry": 0.19}, "C16": {"Vzz_1e21_V_per_m2": 2.61, "asymmetry": 0.19}, "C17": {"Vzz_1e21_V_per_m2": 2.9, "asymmetry": 0.33}, "C18": {"Vzz_1e21_V_per_m2": 3.18, "asymmetry": 0.19}, "C19": {"Vzz_1e21_V_per_m2": 2.76, "asymmetry": 0.23}, "C20": {"Vzz_1e21_V_per_m2": 2.95, "asymmetry": 0.22}, "H1": {"Vzz_1e21_V_per_m2": 2.89, "asymmetry": 0.06, "isotope": "2H", "quadrupole_coupling_size_MHz": 0.199, "highest_NQR_line_MHz": 0.153}, "H2": {"Vzz_1e21_V_per_m2": 2.85, "asymmetry": 0.05, "isotope": "2H", "quadrupole_coupling_size_MHz": 0.197, "highest_NQR_line_MHz": 0.15}, "H3": {"Vzz_1e21_V_per_m2": 2.88, "asymmetry": 0.05, "isotope": "2H", "quadrupole_coupling_size_MHz": 0.199, "highest_NQR_line_MHz": 0.152}, "H4": {"Vzz_1e21_V_per_m2": 2.86, "asymmetry": 0.07, "isotope": "2H", "quadrupole_coupling_size_MHz": 0.198, "highest_NQR_line_MHz": 0.152}, "H5": {"Vzz_1e21_V_per_m2": 2.91, "asymmetry": 0.06, "isotope": "2H", "quadrupole_coupling_size_MHz": 0.201, "highest_NQR_line_MHz": 0.154}, "H6": {"Vzz_1e21_V_per_m2": 2.91, "asymmetry": 0.06, "isotope": "2H", "quadrupole_coupling_size_MHz": 0.201, "highest_NQR_line_MHz": 0.154}, "H7": {"Vzz_1e21_V_per_m2": 2.84, "asymmetry": 0.08, "isotope": "2H", "quadrupole_coupling_size_MHz": 0.197, "highest_NQR_line_MHz": 0.151}, "H8": {"Vzz_1e21_V_per_m2": 2.83, "asymmetry": 0.06, "isotope": "2H", "quadrupole_coupling_size_MHz": 0.195, "highest_NQR_line_MHz": 0.149}, "H9": {"Vzz_1e21_V_per_m2": 2.84, "asymmetry": 0.07, "isotope": "2H", "quadrupole_coupling_size_MHz": 0.196, "highest_NQR_line_MHz": 0.151}, "H10": {"Vzz_1e21_V_per_m2": 2.89, "asymmetry": 0.08, "isotope": "2H", "quadrupole_coupling_size_MHz": 0.2, "highest_NQR_line_MHz": 0.154}, "H11": {"Vzz_1e21_V_per_m2": 2.84, "asymmetry": 0.05, "isotope": "2H", "quadrupole_coupling_size_MHz": 0.196, "highest_NQR_line_MHz": 0.15}, "H12": {"Vzz_1e21_V_per_m2": 2.84, "asymmetry": 0.06, "isotope": "2H", "quadrupole_coupling_size_MHz": 0.196, "highest_NQR_line_MHz": 0.15}, "H13": {"Vzz_1e21_V_per_m2": 2.86, "asymmetry": 0.07, "isotope": "2H", "quadrupole_coupling_size_MHz": 0.198, "highest_NQR_line_MHz": 0.152}, "S": {"Vzz_1e21_V_per_m2": -24.5, "asymmetry": 0.74, "isotope": "33S", "quadrupole_coupling_size_MHz": 41.2, "highest_NQR_line_MHz": 22.4}, "Cl": {"Vzz_1e21_V_per_m2": 34.8, "asymmetry": 0.12, "Vzz_axis": "towards a neighbouring C", "isotope": "35Cl", "quadrupole_coupling_size_MHz": 68.7, "highest_NQR_line_MHz": 34.4}}}, "structure": {"cell": {"a": 5.432, "b": 11.051, "c": 13.113, "alpha": 106.38, "beta": 93.94, "gamma": 100.42}, "sites": [["C", "2i", 0.014, 0.1378, 0.1126], ["C", "2i", 0.0724, 0.376, 0.5809], ["C", "2i", 0.0522, 0.3691, 0.1759], ["C", "2i", 0.0832, 0.7536, 0.8843], ["C", "2i", 0.0868, 0.3284, 0.4739], ["C", "2i", 0.1026, 0.7742, 0.5929], ["C", "2i", 0.1299, 0.6767, 0.3709], ["C", "2i", 0.1505, 0.6322, 0.2607], ["C", "2i", 0.216, 0.2058, 0.8641], ["C", "2i", 0.25, 0.1519, 0.1681], ["C", "2i", 0.2361, 0.1608, 0.7573], ["C", "2i", 0.2867, 0.3808, 0.2326], ["C", "2i", 0.3042, 0.8258, 0.5505], ["C", "2i", 0.3244, 0.7801, 0.4392], ["C", "2i", 0.3554, 0.6867, 0.2163], ["C", "2i", 0.3864, 0.2728, 0.2285], ["C", "2i", 0.3825, 0.6443, 0.1056], ["C", "2i", 0.4098, 0.3036, 0.9332], ["C", "2i", 0.449, 0.212, 0.7136], ["C", "2i", 0.4699, 0.1684, 0.6046], ["H", "2i", 0.0954, 0.9568, 0.9319], ["H", "2i", 0.0879, 0.8107, 0.6777], ["H", "2i", 0.0507, 0.168, 0.8961], ["H", "2i", 0.0881, 0.0859, 0.7036], ["H", "2i", 0.2168, 0.4552, 0.6313], ["H", "2i", 0.2444, 0.3696, 0.4394], ["H", "2i", 0.2656, 0.7651, 0.9291], ["H", "2i", 0.2362, 0.5689, 0.0519], ["H", "2i", 0.3202, 0.0934, 0.552], ["H", "2i", 0.3939, 0.4749, 0.2794], ["H", "2i", 0.3911, 0.3388, 1.0178], ["H", "2i", 0.4529, 0.9028, 0.6013], ["H", "2i", 0.431, 0.7172, 0.7278], ["S", "2i", 0.0841, 0.4972, 0.8235], ["Cl", "2i", 0.38, 0.0175, 0.1622]], "relaxed_in": "r²SCAN+rVV10", "starting_structure": "a measured one from the Crystallography Open Database"}, "ground_state": {"method": "r²SCAN+rVV10", "program": "dft", "energy_above_hull_meV_per_atom": 169, "magnetic_order": "none"}, "notes_on_the_results": {"notes": ["By Löwdin's projections, Cl's p orbital along the axis of Vzz holds 1.27 electrons, and the two across it 1.94 each on average. These counts move charge from anions to cations, so they compare only between sites with like neighbours, and to about 0.03 electron. In our tests such counts followed large changes of a gradient, but not always those of about 10%.", "Where the asymmetry is near 1, Vzz's sign and axis say little.", "The remaining notes are on the crystal's structure and ground state.", "Its volume ends 7% smaller than in the measured structure from which it began. The calculation leaves out thermal and zero-point expansion.", "In our tests on crystals of molecules, so narrow a gap in r²SCAN+rVV10 was typically 25 to 40% narrower than HSE06's, which may itself be too narrow."]}, "run_times": {"this_property": ["r²SCAN+rVV10 single point with electric field gradients (70 atoms, 60 k-points): 21 s on 16 vCPUs (AMD EPYC).", "r²SCAN+rVV10 single point (70 atoms, 60 k-points): 63 s on 16 vCPUs (Intel Xeon).", "Together these used 22 vCPU-minutes."]}}